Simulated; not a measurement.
{"formula": "AgGaS2", "space_group": "I-42d", "property": "point defect", "of": {"defect": "Ag vacancy"}, "method": {"name": "HSE06 supercell at one k-point, with the atoms relaxed from where r²SCAN left them after a search in PBEsol, and corrected for its size, with r²SCAN's changes of energy in a larger supercell of 96 atoms", "program": "VASP 6.6.1, with our DFT code for the band gap and the permittivities, and pydefect 0.10.1 for the correction", "known_error": "This sort of defect wasn't checked systematically, but donors' levels deeper than 0.1 eV were 0.3 eV from measured ones on average, and anion vacancies' 0.5 eV; those tests had no larger supercell and no relaxation in the hybrid."}, "notes": ["Charges from +1 to −1 were calculated, in a supercell of 48 atoms whose images lie 10.5 Å apart. There, at one mean-value k-point, away from Γ, VASP relaxed eight defect structures with PBEsol, and then, with r²SCAN, the best at each charge that the defect held. A relaxation stops, often at its first step in the second functional, once it is predicted to gain under 4 meV more in the first or 8 meV in the second, and that gain is counted. One that runs out of steps may have up to 50 meV left. The size correction (after Kumagai and Oba) uses a static permittivity of 9.0 to 9.1 by axis.", "Only the nearest neighbours are listed, so longer bonds may be left out.", "A shallow level's depth isn't the hybrid's own, since the model takes its mass and permittivity from the study in r²SCAN.", "The remaining notes are on the crystal's structure and ground state.", "r²SCAN puts Cu's and Ag's filled d levels too high, so such a compound's gap is typically 0.6 to 1.1 eV too narrow, and can close."], "caution": "Some of these results are doubtful; see the notes after them.", "structure": {"cell": {"a": 5.756, "c": 10.392}, "sites": [["Ag", "4a", 0, 0, 0], ["Ga", "4b", 0, 0, 0.5], ["S", "8d", 0.2893, 0.25, 0.125]], "relaxed_in": "r²SCAN", "starting_structure": "a calculated one from the Materials Project"}, "values": {"host_band_gap_eV": 2.28, "stable_charges": [0, -1], "transition_levels": [{"charges": "0/-1", "above_valence_band_eV": 0.11, "below_conduction_band_eV": 2.17, "kind": "shallow acceptor"}]}, "ground_state": {"method": "r²SCAN", "program": "our DFT code", "energy_above_hull_meV_per_atom": 0, "magnetic_order": "none"}, "notes_on_the_results": {"notes": ["VASP then relaxed the perfect cell and three of the defect's structures in HSE06, on the same lattice. The perfect cell's atoms moved by up to 0.01 Å, which gained 0.01 eV, and the defect's structures were given the same moves beforehand. The valence-band top is the perfect cell's highest level, moved by r²SCAN's step from its k-point to the true top. The gap of 2.28 eV is HSE06's by our DFT code on r²SCAN's structure, plus the 0.03 eV by which relaxing widened it at the cell's k-point.", "With r²SCAN, VASP also relaxed the states that are stable or nearly so in a larger supercell, of 96 atoms whose images lie 13.2 Å apart, and corrected them likewise. That changed their energies by +0.15 eV at +1 and +0.01 eV at −1. HSE06 wasn't run in that cell, and its energies at those charges are given the same changes.", "As the Fermi level rises through the gap, the defect's charge goes from 0 to −1. (0/−1) is shallow: no deeper state of its hole was found, and a hydrogen-like model with a calculated band mass of 0.66 free-electron masses binds it by roughly 0.11 eV. No positive state was found to be stable in the gap (though the crossing (+1/−1) lies only 0.04 eV inside the valence band).", "Counting from the valence-band top, the study from r²SCAN's energies, in HSE06's gap of 2.25 eV on r²SCAN's structure, has (0/−1) shallow, about 0.11 eV from the valence-band top by a hydrogen-like model.", "At a charge of −1, its 4 nearest S (at first 2.56 Å away) move about 0.15 Å inwards.", "At a charge of +1 it can rearrange, but the best such structure that was found misses being stable by 0.19 eV where it comes nearest: one S atom nearby moves 1.3 Å, and then has 1 S at 2.08 Å and 1 Ga at 2.37 Å, while one other S atom moves 0.8 Å.", "In HSE06 some of the charge is in a band at a charge of 0, so that state is left out.", "The defect's own relaxation in HSE06 gained 0.04 eV at +1 and 0.01 eV at −1.", "These further numbers aren't settled. A state at a charge of 0 isn't counted, since some of the charge is in a band. If it is counted, then by HSE06's own states, at +1, 0 and −1, (0/−1) lies 0.13 eV above the valence-band top. The energy of so spread a hole depends on the cell. At its one k-point, the perfect crystal's highest filled level lies 0.20 eV below the valence-band top, and the hole gains up to 0.13 eV by exchange with itself.", "The remaining notes are on the crystal's structure and ground state.", "The crystal's relaxation began in space group Cc with 8 atoms in the primitive cell, and ended within 0.03 Å of the higher symmetry of space group I-42d."]}, "run_times": {"this_property": ["Our DFT code, r²SCAN single point, 2 runs (8 atoms): 5 s (60 k-points) and 11 s (245 k-points) on 4 vCPUs (AMD EPYC).", "Our DFT code, HSE06 single point with band energies (8 atoms, 60 k-points, bands at 5 k-points): 75 s on 16 vCPUs (AMD EPYC).", "Our DFT code, r²SCAN single point with band energies (8 atoms, 5×5×5 k-mesh, bands at 4 k-points): 12 s on 4 vCPUs (AMD EPYC).", "Our DFT code, r²SCAN DFPT Γ-point phonons, permittivity and Born charges with their ground state (8 atoms, 100 k-points, further k-points of its own for the field's response): 51 s on 16 vCPUs (AMD EPYC).", "pydefect, finite-size charge corrections, 14 runs: 2 to 3 s each on 4 vCPUs (AMD EPYC), summing to 34 s.", "Its runs, timed or not, include those on the perfect crystal, and the semilocal search for the defect's structures."]}}